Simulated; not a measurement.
{"formula": "Th2N2Se", "space_group": "P-3m1", "property": "spin–orbit splittings at the band edges", "method": {"name": "r²SCAN with spin–orbit coupling", "program": "dft", "known_error": "In our tests on 11 semiconductors with no atom heavier than tellurium, r²SCAN's split-off energies were typically 5% under the measured ones (in Carrier and Wei, arXiv:cond-mat/0403409), while its gaps are usually too narrow, and its spin splittings have had only one test against measurement (Sakano et al., arXiv:1205.3005)."}, "notes": ["The bands, and so the gap, were made self-consistent with spin–orbit coupling, with no atom moved.", "The crystal has an inversion, which with time reversal keeps every level twofold, so no band's spins are split.", "The remaining notes are on the crystal's structure and ground state.", "The gap in r²SCAN is typically 20 to 30% too narrow, by our tests."], "caution": "The crystal's structure or ground state is in some doubt; see the notes after the results.", "values": {"r²SCAN_gap_without_the_coupling_eV": 1.68, "r²SCAN_gap_with_the_coupling_eV": 1.62, "valence_top_at": "H", "conduction_bottom_at": "Γ", "valence_spin_splitting_meV": 0, "valence_spin_splitting_coefficient_α_eV_Å": 0, "conduction_spin_splitting_meV": 0, "conduction_spin_splitting_coefficient_α_eV_Å": 0}, "structure": {"cell": {"a": 4.04, "c": 7.194}, "sites": [["Th", "2d", "1/3", "2/3", 0.2966], ["N", "2d", "1/3", "2/3", 0.6259], ["Se", "1a", 0, 0, 0]], "relaxed_in": "r²SCAN", "starting_structure": "a calculated one from the Materials Project"}, "ground_state": {"method": "r²SCAN", "program": "dft", "energy_above_hull_meV_per_atom": 0, "magnetic_order": "none"}, "notes_on_the_results": {"notes": ["Without the coupling, neither edge is a threefold level that lies clear of the other bands, so no split-off energy is given.", "The remaining notes are on the crystal's structure and ground state.", "Learned potentials relaxed some other structures of this formula and put them higher, and DFT didn't calculate them, so one may still be lower."]}, "run_times": {"this_property": ["r²SCAN+SOC single point with band energies (5 atoms, 144 k-points, with a search for the band edges over many further k-points): 7 s on 16 vCPUs (AMD EPYC)."]}}